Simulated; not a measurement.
{"formula": "V2Te3Se", "space_group": "C2/m", "property": "band gap", "method": {"name": "HSE06, without phonons or spin–orbit coupling", "program": "dft", "known_error": "In our tests HSE06 left no gap in two magnets that are measured to have one of about 1 eV or more."}, "notes": ["The calculation keeps the crystal's symmetry, so it could miss a gap that needs orbitals or charges to order, or atoms to pair.", "The remaining notes are on the crystal's structure and ground state.", "Without a U, r²SCAN+rVV10 can turn an insulating sulfide or selenide with moments into a metal, as r²SCAN did GaV₄S₈ in our tests, though most such metals had no gap in HSE06 either.", "r²SCAN+rVV10 can give a metal moments that are too large, or that the real one lacks, and can choose the wrong order.", "r²SCAN's large moments on V made several metals' volumes over 5% too large in our tests."], "caution": "Some of these results are doubtful; see the notes after them.", "structure": {"cell": {"a": 14.129, "b": 3.552, "c": 13.078, "beta": 116.79}, "sites": [["V", "4i", 0.2473, 0, 0.3549], ["V", "4i", 0.2435, 0, 0.8491], ["Te", "4i", 0.1316, 0, 0.4802], ["Te", "4i", 0.1364, 0, 0.9807], ["Te", "4i", 0.3954, 0, 0.7822], ["Se", "4i", 0.3754, 0, 0.2756]], "relaxed_in": "r²SCAN+rVV10", "starting_structure": "a calculated one from the Alexandria database"}, "values": {"band_gap_eV": 0.0}, "ground_state": {"method": "r²SCAN+rVV10", "program": "dft", "energy_above_hull_meV_per_atom": 80, "band_gap_eV": 0.0, "band_gap_with_spin_orbit_eV": 0.0, "magnetic_order": "ferromagnetic", "kind_of_order_is_decided_in_this_method": false}, "notes_on_the_results": {"notes": ["Neither spin has a gap at the Fermi level in HSE06.", "HSE06's state is the lower of two that were found with the d or f orbitals filled differently, by 3 meV per atom.", "The remaining notes are on the crystal's structure and ground state.", "The magnetic order is undecided, since the lowest states are too close to rank with confidence."]}, "run_times": {"this_property": ["HSE06 single point with band energies, 2 runs (12 atoms, 54 k-points, bands at 13 k-points, spin-polarised): 3.4 to 4.0 min each on 16 vCPUs (Intel Xeon).", "PBEsol+U single point, 6 runs (12 atoms, 12 k-points, spin-polarised): 16 to 29 s each on 4 vCPUs (Intel Xeon), summing to 2.5 min.", "PBEsol+U search for the lowest filling of the orbitals (12 atoms, 12 k-points, spin-polarised, light settings): 4.2 min on 4 vCPUs (Intel Xeon).", "Together these used 2.4 vCPU-hours."]}}